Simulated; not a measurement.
{"formula": "CaYON", "space_group": "P4/mmm", "property": "band gap", "method": {"name": "HSE06, without phonons or spin–orbit coupling, but for the values that name the coupling", "program": "dft", "known_error": "In our tests on 150 semiconductors to which it gave 1 to 4 eV, HSE06 missed the measured gap by 0.3 eV on average, and was up to about 1 eV too narrow in ionic ones."}, "values": {"band_gap_eV": 1.75, "gap_type": "direct", "valence_top_at": "Γ", "conduction_bottom_at": "Γ", "least_direct_gap_eV": 1.75, "band_gap_with_spin_orbit_eV": 1.72}, "structure": {"cell": {"a": 3.424, "c": 4.867}, "sites": [["Ca", "1a", 0, 0, 0], ["Y", "1d", 0.5, 0.5, 0.5], ["O", "1c", 0.5, 0.5, 0], ["N", "1b", 0, 0, 0.5]], "relaxed_in": "r²SCAN", "starting_structure": "a calculated one from the Open Quantum Materials Database"}, "ground_state": {"method": "r²SCAN", "program": "dft", "energy_above_hull_meV_per_atom": 51, "band_gap_eV": 1.12, "magnetic_order": "none"}, "notes_on_the_results": {"notes": ["The gap with spin–orbit coupling is HSE06's, less the 0.03 eV that the coupling takes from the gap in r²SCAN on this structure."]}, "run_times": {"this_property": ["HSE06 single point (4 atoms, 256 k-points): 5 s on 16 vCPUs (AMD EPYC).", "r²SCAN+SOC single point with band energies (4 atoms, 150 k-points, with a search for the band edges over many further k-points): 8 s on 4 vCPUs (AMD EPYC).", "Together these used 1.9 vCPU-minutes.", "Of these, the runs added for a study of the band edges with spin–orbit coupling (methods run: r²SCAN+SOC) used 32 vCPU-seconds.", "A calculation may also rest on runs that weren't added for it."]}}